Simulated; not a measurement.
{"material": "amorphous Sb₂₂Se₇₈", "nominal_atomic_percent": {"Sb": 22.0, "Se": 78.0}, "how_its_cells_were_made": "A learned potential (a NEP) made 4 melts of about 100 atoms. Molecular dynamics on the forces of r²SCAN+rVV10, by the DFT code at Γ and a low cutoff, cooled them from 1200 to 300 K at 14 K/ps, under 0.3 GPa. The same functional and build, without spin, then relaxed each glass's atoms and volume at 0 K. The load was chosen to bring six trial glasses near their measured densities when a learned potential cooled them. So fast a quench leaves more disorder than a real glass has, and keeps some of its melt's bonds. The composition may really crystallise or unmix.", "cell": "Number 4 of 4. One cell's values scatter about the glass's.", "atoms_in_the_cell": {"Sb": 22, "Se": 78}, "structure": {"method": "A quench on DFT's forces, last relaxed in r²SCAN+rVV10 by the DFT code.", "cubic_cell_side_angstrom": 14.652, "positions_angstrom": {"Sb": [[10.74, 10.75, 1.35], [3.33, 2.31, 1.59], [0.82, 0.19, 4.21], [5.26, 3.88, 8.32], [6.48, 0.93, 6.11], [0.89, 0.07, 8.13], [7.39, 7.1, 9.46], [9.77, 13.85, 3.0], [1.84, 9.11, 9.27], [5.99, 11.79, 4.7], [13.59, 3.61, 6.38], [3.48, 11.49, 0.99], [4.54, 5.98, 5.15], [10.82, 7.48, 6.45], [0.1, 3.13, 14.2], [10.8, 9.19, 12.65], [9.39, 10.81, 6.04], [10.64, 7.1, 2.05], [13.62, 10.86, 7.47], [7.77, 4.81, 1.83], [5.43, 11.41, 11.55], [9.89, 5.39, 11.89]], "Se": [[1.15, 1.12, 0.8], [4.33, 4.05, 12.8], [6.0, 14.61, 13.18], [9.95, 3.9, 8.14], [14.14, 13.7, 6.18], [3.91, 14.55, 14.17], [3.7, 9.77, 3.05], [14.12, 4.71, 9.63], [11.86, 6.77, 12.8], [4.95, 7.81, 10.19], [4.21, 3.45, 4.75], [12.71, 1.51, 13.8], [10.52, 13.24, 0.61], [12.17, 2.64, 11.81], [2.58, 5.96, 6.86], [13.31, 11.58, 3.45], [0.21, 8.08, 3.89], [12.66, 12.61, 9.15], [9.05, 1.49, 5.57], [10.92, 9.25, 4.54], [10.29, 14.36, 6.53], [8.92, 1.69, 0.05], [7.88, 11.17, 10.65], [6.79, 2.12, 13.86], [8.75, 1.51, 2.41], [6.62, 5.33, 6.61], [6.56, 4.82, 10.38], [3.01, 4.43, 0.08], [5.36, 9.4, 13.15], [11.92, 2.65, 8.2], [10.19, 9.47, 8.11], [7.05, 9.7, 5.85], [1.26, 6.42, 12.36], [5.88, 11.07, 0.12], [10.11, 4.9, 0.74], [10.47, 5.88, 9.34], [1.49, 5.85, 10.09], [0.14, 13.02, 12.22], [12.96, 11.87, 11.37], [8.27, 7.43, 11.93], [8.91, 14.58, 11.76], [8.98, 12.31, 12.42], [3.35, 14.26, 7.37], [12.61, 10.15, 14.34], [9.02, 9.38, 14.55], [0.52, 10.33, 4.28], [13.4, 7.32, 7.07], [6.83, 1.83, 8.48], [12.14, 6.0, 4.03], [0.04, 8.42, 12.46], [5.72, 8.6, 2.8], [14.04, 6.52, 0.74], [1.15, 2.39, 6.97], [8.43, 6.8, 3.39], [13.57, 8.66, 9.03], [2.17, 3.66, 3.53], [1.96, 11.54, 11.9], [2.97, 3.03, 11.19], [3.1, 13.7, 4.73], [10.97, 4.0, 4.53], [7.8, 12.12, 2.81], [4.68, 10.02, 9.36], [1.48, 11.29, 7.95], [14.29, 2.58, 10.68], [3.95, 13.83, 2.06], [1.22, 7.55, 1.78], [2.76, 0.63, 11.4], [6.79, 13.11, 6.8], [6.54, 6.27, 0.03], [12.62, 2.31, 4.3], [4.84, 6.72, 1.57], [1.55, 9.91, 13.54], [14.47, 13.27, 2.31], [4.14, 14.27, 9.89], [13.92, 4.34, 1.69], [2.36, 8.33, 6.87], [10.53, 0.36, 10.17], [9.24, 13.83, 8.5]]}}, "density": {"method": "The volume that r²SCAN+rVV10 gave in the DFT code, after its own quench.", "known_error": "It wasn't checked against measurements of glasses with Sb or Te.", "g_per_cm3": 4.67}, "thermal_conductivity": {"method": "Calculated by the harmonic theory of Allen and Feldman, in r²SCAN+rVV10 without spin, by a plane-wave PAW code. That relaxed the cell's atoms again at its volume, to 0.003 eV/Å, and found its force constants by perturbation theory, at 300 eV and Γ. They were interpolated to 4×4×4 wavevectors. The long-ranged forces of the Born charges are left out in this cell, and the levels there are smeared by 0.05 eV. A mode's diffusivity sums its couplings to the others by the heat flux, and we gave that sum's delta function a Gaussian's standard deviation of 0.32 meV, which is four spacings of the lower half of the modes. The modes have Bose–Einstein statistics, and the structure is frozen at every temperature. Anharmonicity, the long free paths of sound waves, any electrons' heat and a film's interfaces are left out.", "known_error": "It usually reads low, and it failed its check on changes. For about 35 chalcogenide glasses and films at room temperature, it gave a median of about 0.75 of the measured value, and 0.6 to 1.15 for eight in ten. Most bulk selenides read about 0.7, as did Ge₂Sb₂Te₅, the best-measured film, while one laboratory's films and two Te-rich glasses mostly read high. It followed the changes among bulk Ge–Ga–Se glasses, but among like tellurides it did worse than assuming none. Other temperatures are unchecked, and many such glasses soften or crystallise below 600 K. Those checks were on cells that learned potentials had cooled, and none has tested cells that DFT cooled.", "at_300_k_w_per_m_k": 0.142, "along_x_y_and_z_at_300_k_w_per_m_k": [0.121, 0.142, 0.162], "by_temperature_w_per_m_k": {"100 K": 0.132, "150 K": 0.138, "200 K": 0.14, "250 K": 0.141, "300 K": 0.142, "400 K": 0.142, "500 K": 0.143, "600 K": 0.143}, "notes_on_the_results": {"cautions": ["Its response to a field was very uneven, or off by over 10% by the program's estimate, so it was run again without the field."]}}, "run_times": ["r²SCAN+rVV10 relaxation, perturbation theory with a field and Allen–Feldman sums in the DFT code (100 atoms): 940 s on 16 vCPUs (Intel Xeon).", "r²SCAN+rVV10 relaxation, perturbation theory and Allen–Feldman sums in the DFT code (100 atoms): 904 s on 16 vCPUs (Intel Xeon)."]}